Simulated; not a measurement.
{"property": "migration barrier of a dopant or an impurity", "host": "ZnTe", "host_structure": "zinc-blende", "guest": "Na", "defect": "interstitial Na", "charge": 1, "unpaired_electrons": 0, "choice_of_charge": "Only this charge was tried. It needn't be the stable one at a given Fermi level.", "definition": "The highest point of the lowest path that was found on which the guest can travel without end in at least one direction, counted from the defect's lowest form (a form is a relaxed local minimum), at a fixed charge and spin. As for diffusion in equilibrium, the path needn't pass through that form, though a guest that starts there has to get out of it first. The guest may take a host atom's site while that atom stays beside it (within 3.3 Å for the lowest form, unless the path has a lower one, and about 4.7 Å on the way, or 0.3 Å more in the larger cell). It leaves out the energy to form the defect, and any trapping at others.", "method": "Plane-wave PAW DFT in our DFT code, on the host's r²SCAN lattice, with the supercell fixed and all atoms free. Forms were relaxed from many starts and joined by climbing-image elastic bands, in r²SCAN at 420 eV, in 64 sites with 2×2×2 k-points. The search then went on from its low forms and hops in 128 sites with one mean-value k-point. In all it took 42 relaxations and 10 bands in r²SCAN. r²SCAN's barrier is from single points on the deciding structures, at 520 eV with 2×2×2 k-points. HSE06's adds to each of those the change from r²SCAN to HSE06 in the 64-site cell, where both relaxed the forms and the bands. HSE06 had no search of its own. The barrier has no spin polarisation. Single points at 420 eV, with the searches' k-points, then tested the lowest form and the highest saddle against r²SCAN's triplet and, if that lay under 2.5 eV above, against a start with opposite spins. Warnings about magnetism can come from those. A charged cell has a uniform background, and no correction, which would nearly cancel in a barrier. There is no zero-point, thermal, spin–orbit or added dispersion term.", "known_errors": "Against measured barriers of interstitials, r²SCAN missed 13 in covalent semiconductors, mostly silicon, by 0.11 eV on average (at worst 0.75 too low); 5 of H, Li and He in TiO₂, SnO₂ and In₂O₃ by 0.42 eV on average (at worst 1.15 too low); and 10 loosely measured ones, most in nitrides, by 0.43 eV on average (at worst 1.15 too low). HSE06 did about as well. None was of a halogen or in HfO₂, ZrO₂ or Al₂O₃, and a measured barrier can include trapping or be along a harder direction. The search can miss a lower form or path. A second one, with other random starts and twice the effort, moved 3 of 97 barriers by over 0.1 eV. VASP, on the same structures, came within 0.02 eV of 18 r²SCAN barriers of closed-shell defects in hosts with a gap, on average, and 0.11 at worst.", "migration_barrier_eV": {"r2SCAN": 0.91, "HSE06": 0.9}, "r2SCAN_barrier_is_for_travel": "in all three dimensions", "directions": {"about": "These are r²SCAN's as relaxed, and those by extent count from form A. Directions and planes are in the conventional cell, and stand for their equivalents, which together may span more dimensions than one path does. All but the lowest had a lighter search, and so are upper bounds.", "r2SCAN_barriers_by_extent_of_travel_eV": {"in all three dimensions": 0.91}}, "path": {"about": "Structures and energies here are r²SCAN's as relaxed, before the final single points, and energies count from form A. A letter stands for all of a form's copies by symmetry, and a hop may be taken either way. Up to five of the lowest forms are listed, with those on the path. Other atoms than those named may lie well off their sites.", "forms": {"A": {"r2SCAN_energy_eV": 0.0, "is": "Na between the sites. Nearest to the guest are 4 Zn at 2.82 to 2.83 Å and 6 Te at 3.08 Å."}, "B": {"r2SCAN_energy_eV": 0.38, "is": "Na between the sites. Nearest to the guest are 4 Te at 2.79 Å and 6 Zn at 3.12 to 3.14 Å."}}, "hops": [{"hop": 1, "between": ["A", "B"], "largest_moves": "Na by 2.6 Å", "r2SCAN_energies_along_it_eV": [0.0, 0.14, 0.69, 0.91, 0.77, 0.48, 0.38], "is_the_highest": true}], "a_sequence_of_hops_that_repeats": [1, 1], "at_the_highest_saddle": "Nearest to the guest are 3 Te at 2.72 to 2.73 Å and 3 Zn at 2.78 to 2.79 Å."}, "r2SCAN_as_relaxed_by_sites_in_the_supercell_eV": {"64": 0.92, "128": 0.91, "64, for the larger cell's form and saddle": 0.92}, "structures": {"about": "The cells are the host's r²SCAN ones. The atoms are those within 4.5 Å of the guest, in Å from it, as r²SCAN relaxed them. The saddle needn't lie beside the lowest form.", "space_group": "F-43m (216)", "conventional_cell_ang": [[6.114, 0.0, 0.0], [0.0, 6.114, 0.0], [0.0, 0.0, 6.114]], "supercell_ang": [[0.0, 12.227, 12.227], [12.227, 0.0, 12.227], [12.227, 12.227, 0.0]], "lowest_form": ["Na 0.00 0.00 0.00", "Zn -1.63 1.63 1.63", "Zn -1.63 -1.63 -1.63", "Zn 1.63 1.63 -1.63", "Zn 1.64 -1.63 1.63", "Te 0.00 -3.08 0.00", "Te 0.00 3.08 0.00", "Te 3.08 0.00 0.00", "Te 0.00 0.00 3.08", "Te 0.00 0.00 -3.08", "Te -3.08 0.00 0.00"], "highest_saddle": ["Na 0.00 0.00 0.00", "Te 0.95 -0.95 -2.37", "Te 0.95 2.37 0.95", "Te -2.37 -0.95 0.95", "Zn -0.76 -2.56 -0.77", "Zn -0.76 0.77 2.56", "Zn 2.57 0.77 -0.77", "Te -2.15 2.14 -2.14", "Zn -3.77 0.65 -0.65", "Zn -0.65 0.65 -3.77", "Zn -0.65 3.77 -0.65", "Te 3.91 -0.83 0.83", "Te 0.83 -0.83 3.91", "Te 0.83 -3.91 0.83", "Zn 2.36 -2.36 2.36"]}, "warnings_in_any_run_including_those_set_aside": {"cutoff_below_recommended": "The cutoff of 420 eV is below the recommended 500 eV.", "neb_end_point": "The last end point is at least 0.379 eV higher than another geometry on the same side of the energy maximum, so the barrier from this end point is underestimated.", "lost_moment": "An atom or the cell lost its initial magnetic moment."}, "run_times": ["a first look at one charge, with several r²SCAN relaxations side by side, in our DFT code (65 atoms): 827 s on 16 vCPUs (AMD EPYC).", "a stretch of the search, which is many r²SCAN relaxations and elastic bands, in our DFT code, 2 runs (65 to 129 atoms): 1,309 to 4,595 s each on 16 vCPUs (AMD EPYC).", "r²SCAN single point, in our DFT code, 2 runs (65 atoms): 93 to 94 s each on 16 vCPUs (AMD EPYC).", "r²SCAN single point, at the higher cutoff and on the finer mesh, in our DFT code, 2 runs (129 atoms): 251 to 252 s each on 16 vCPUs (AMD EPYC).", "relaxations in r²SCAN and then in HSE06, in our DFT code (65 atoms): 402 s on 16 vCPUs (AMD EPYC).", "elastic bands in r²SCAN and then in HSE06, with their ends' relaxations, in our DFT code (65 atoms): 686 s on 32 vCPUs (AMD EPYC).", "HSE06 single point, in our DFT code (65 atoms): 342 s on 16 vCPUs (AMD EPYC).", "r²SCAN single points that test a closed shell against spin-polarised states, in our DFT code (129 atoms): 525 s on 16 vCPUs (AMD EPYC).", "r²SCAN and HSE06 single points that test a closed shell against spin-polarised states, in our DFT code, 2 runs (65 atoms): 2,129 to 2,208 s each on 16 vCPUs (AMD EPYC)."]}